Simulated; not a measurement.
{"material": "amorphous HfSiO₄ on 4H-SiC", "family": "amorphous insulators on GaN and silicon carbide", "design": {"channel": "4H-SiC", "host": "Hf", "guest": "Si", "share": 0.5, "nitrogen": 0}, "what": "one periodic stack of amorphous HfSiO₄ and 4H-SiC(0001), with two interfaces", "formula": "Hf17C120H24O80Si137", "method": "Quenched from the melt with the learned potential PET-MAD, and partly relaxed in r²SCAN with the channel's inner planes held. The barriers use this stack's line-up, HSE06 edges for the channel, and dielectric-dependent PBE0 edges for the vibrating glass. The channel is two mirrored halves, whose backs are capped with hydrogen and face each other across a gap.", "check_against_measurements": {"summary": "Barriers for holes were compared with 18 photoemission values from three groups, mostly of simple oxides on GaN. A change of insulator within one group's values was 0.63 eV off, against 1.03 eV for predicting no change, but among the metal oxides alone it was hardly better than predicting no change. Barriers for electrons failed the same check (1.6 eV off, no better than no change), and oxynitrides, the interface's own dipole and the other properties are unchecked.", "properties": {"barrier for holes": {"bar": "missed, with an error in a change of 0.63 eV, where 0.5 was allowed and predicting no change gives 1.03", "least_change_taken_as_resolved": "0.65 eV"}}, "failed": {"barrier for electrons": "an error in a change of 1.63 eV, against a bar of 0.50 and 1.60 for predicting no change"}}, "known_limit": "Against 12 measured cases on GaN and SiC, ten of this method's conduction edges were within about 0.8 eV, as often high as low. MgO's was about 3 eV too low, and that of an oxide of Al and Ti 1.5 eV too high. So a change in the barrier for electrons between insulators was no better than predicting none.", "caveats": ["By our own rule, a cell is partly crystallised if its cations' strongest Bragg peak is over half a perfect crystal's. Glassy ones have 0.15 to 0.4 of it, and some lie between.", "The hybrid's gaps of these glasses can miss those of real films by about 2 eV either way. Silica's is 9.9 eV against a measured 8.9 (Afanas'ev and Stesmans, 2000), and MgO's barriers on GaN are 2.3 eV for holes and 0.1 for electrons, against a measured 1.2 and 2.8 (Supardan and colleagues, 2019)."], "against_photoemission": "This very pair wasn't compared. In the check's Al₂Hf₂O₇ on 4H-SiC, the insulator's conduction edge over the channel's valence edge is 0.24 eV below one group's measured value, and the barrier for holes is 1.01 eV above one group's measured value. In the check's HfO₂ on 4H-SiC, the insulator's conduction edge over the channel's valence edge is 0.23 eV above one group's measured value, and the barrier for holes is 0.57 eV above one group's measured value. In the check's SiO₂ on 4H-SiC, the insulator's conduction edge over the channel's valence edge is 0.13 eV above one group's measured value, and the barrier for holes is 0.88 eV above one group's measured value. This design may miss by another amount.", "quench_ps": 13.8, "partly_crystallised": false, "strongest_bragg_peak_of_the_cations": 0.271, "barriers_ev": {"electrons": 1.59, "holes": 2.832}, "r2scan_gap_at_one_k_point_ev": 2.968, "largest_force_left_ev_angstrom": 0.051, "structure_from_learned_potential": {"lattice_angstrom": [[9.228, 5.328, 0.0], [-9.228, 5.328, 0.0], [0.0, 0.0, 45.448]], "sites_fractional": [["Si", 0.0038, 0.5013, 0.6053], ["Si", 0.1696, 0.8332, 0.6036], ["Si", 0.995, 0.9968, 0.6029], ["Si", 0.1712, 0.3336, 0.604], ["Si", 0.3362, 0.6699, 0.6031], ["Si", 0.3297, 0.1628, 0.604], ["Si", 0.5049, 0.5001, 0.6022], ["Si", 0.664, 0.8328, 0.6008], ["Si", 0.5053, 0.0023, 0.603], ["Si", 0.6668, 0.3314, 0.6038], ["Si", 0.8316, 0.6708, 0.6045], ["Si", 0.8375, 0.1678, 0.6011], ["C", 0.1674, 0.6667, 0.5898], ["C", 0.3357, 0.9997, 0.5899], ["C", 0.1645, 0.1647, 0.5898], ["C", 0.336, 0.5014, 0.5902], ["C", 0.4994, 0.8352, 0.5883], ["C", 0.4986, 0.3291, 0.5896], ["C", 0.6674, 0.6674, 0.5881], ["C", 0.8331, 0.9991, 0.5882], ["C", 0.6691, 0.168, 0.589], ["C", 0.8346, 0.5015, 0.5915], ["C", 0.0023, 0.8333, 0.59], ["C", 0.0054, 0.3366, 0.5899], ["Si", 0.1664, 0.6666, 0.548], ["Si", 0.3337, 0.9999, 0.5479], ["Si", 0.1661, 0.1663, 0.5479], ["Si", 0.3336, 0.5002, 0.548], ["Si", 0.4995, 0.8336, 0.5472], ["Si", 0.4996, 0.3321, 0.5479], ["Si", 0.6669, 0.6666, 0.5472], ["Si", 0.8336, 0.9998, 0.5471], ["Si", 0.6666, 0.1669, 0.5475], ["Si", 0.8337, 0.5004, 0.5487], ["Si", 0.0004, 0.8331, 0.548], ["Si", 0.0015, 0.3345, 0.5479], ["C", 0.1667, 0.5, 0.5338], ["C", 0.3333, 0.8333, 0.5338], ["C", 0.1667, 1.0, 0.5338], ["C", 0.3333, 0.3333, 0.5338], ["C", 0.5, 0.6667, 0.5338], ["C", 0.5, 0.1667, 0.5338], ["C", 0.6667, 0.5, 0.5338], ["C", 0.8333, 0.8333, 0.5338], ["C", 0.6667, 1.0, 0.5338], ["C", 0.8333, 0.3333, 0.5338], ["C", 0.0, 0.6667, 0.5338], ["C", 0.0, 0.1667, 0.5338], ["Si", 0.1667, 0.5, 0.4922], ["Si", 0.3333, 0.8333, 0.4922], ["Si", 0.1667, 1.0, 0.4922], ["Si", 0.3333, 0.3333, 0.4922], ["Si", 0.5, 0.6667, 0.4922], ["Si", 0.5, 0.1667, 0.4922], ["Si", 0.6667, 0.5, 0.4922], ["Si", 0.8333, 0.8333, 0.4922], ["Si", 0.6667, 1.0, 0.4922], ["Si", 0.8333, 0.3333, 0.4922], ["Si", 0.0, 0.6667, 0.4922], ["Si", 0.0, 0.1667, 0.4922], ["C", 0.1667, 0.6667, 0.4783], ["C", 0.3333, 0.0, 0.4783], ["C", 0.1667, 0.1667, 0.4783], ["C", 0.3333, 0.5, 0.4783], ["C", 0.5, 0.8333, 0.4783], ["C", 0.5, 0.3333, 0.4783], ["C", 0.6667, 0.6667, 0.4783], ["C", 0.8333, 0.0, 0.4783], ["C", 0.6667, 0.1667, 0.4783], ["C", 0.8333, 0.5, 0.4783], ["C", 0.0, 0.8333, 0.4783], ["C", 0.0, 0.3333, 0.4783], ["Si", 0.1667, 0.6667, 0.4368], ["Si", 0.3333, 0.0, 0.4368], ["Si", 0.1667, 0.1667, 0.4368], ["Si", 0.3333, 0.5, 0.4368], ["Si", 0.5, 0.8333, 0.4368], ["Si", 0.5, 0.3333, 0.4368], ["Si", 0.6667, 0.6667, 0.4368], ["Si", 0.8333, 0.0, 0.4368], ["Si", 0.6667, 0.1667, 0.4368], ["Si", 0.8333, 0.5, 0.4368], ["Si", 0.0, 0.8333, 0.4368], ["Si", 0.0, 0.3333, 0.4368], ["C", 1.0, 0.5, 0.423], ["C", 0.1667, 0.8333, 0.423], ["C", 0.0, 0.0, 0.423], ["C", 0.1667, 0.3333, 0.423], ["C", 0.3333, 0.6667, 0.423], ["C", 0.3333, 0.1667, 0.423], ["C", 0.5, 0.5, 0.423], ["C", 0.6667, 0.8333, 0.423], ["C", 0.5, 1.0, 0.423], ["C", 0.6667, 0.3333, 0.423], ["C", 0.8333, 0.6667, 0.423], ["C", 0.8333, 0.1667, 0.423], ["Si", 1.0, 0.5, 0.3814], ["Si", 0.1667, 0.8333, 0.3814], ["Si", 0.0, 0.0, 0.3814], ["Si", 0.1667, 0.3333, 0.3814], ["Si", 0.3333, 0.6667, 0.3814], ["Si", 0.3333, 0.1667, 0.3814], ["Si", 0.5, 0.5, 0.3814], ["Si", 0.6667, 0.8333, 0.3814], ["Si", 0.5, 1.0, 0.3814], ["Si", 0.6667, 0.3333, 0.3814], ["Si", 0.8333, 0.6667, 0.3814], ["Si", 0.8333, 0.1667, 0.3814], ["C", 0.1667, 0.6667, 0.3675], ["C", 0.3333, 0.0, 0.3675], ["C", 0.1667, 0.1667, 0.3675], ["C", 0.3333, 0.5, 0.3675], ["C", 0.5, 0.8333, 0.3675], ["C", 0.5, 0.3333, 0.3675], ["C", 0.6667, 0.6667, 0.3675], ["C", 0.8333, 0.0, 0.3675], ["C", 0.6667, 0.1667, 0.3675], ["C", 0.8333, 0.5, 0.3675], ["C", 0.0, 0.8333, 0.3675], ["C", 0.0, 0.3333, 0.3675], ["H", 0.1667, 0.6667, 0.344], ["H", 0.3333, 0.0, 0.344], ["H", 0.1667, 0.1667, 0.344], ["H", 0.3333, 0.5, 0.344], ["H", 0.5, 0.8333, 0.344], ["H", 0.5, 0.3333, 0.344], ["H", 0.6667, 0.6667, 0.344], ["H", 0.8333, 0.0, 0.344], ["H", 0.6667, 0.1667, 0.344], ["H", 0.8333, 0.5, 0.344], ["H", 0.0, 0.8333, 0.344], ["H", 0.0, 0.3333, 0.344], ["Si", 0.002, 0.5048, 0.0007], ["Si", 0.1568, 0.8359, 0.9961], ["Si", 0.9926, 0.0068, 0.999], ["Si", 0.1681, 0.3384, 0.0013], ["Si", 0.3309, 0.6709, 0.0011], ["Si", 0.3314, 0.1716, 0.9998], ["Si", 0.4986, 0.5029, 0.0018], ["Si", 0.659, 0.8316, 0.0006], ["Si", 0.506, 0.0115, 0.9977], ["Si", 0.6646, 0.337, 0.002], ["Si", 0.8294, 0.6708, 0.9983], ["Si", 0.8328, 0.1773, 0.002], ["C", 0.165, 0.6735, 0.0136], ["C", 0.3321, 0.002, 0.0108], ["C", 0.1625, 0.1688, 0.0134], ["C", 0.3326, 0.5043, 0.0149], ["C", 0.4968, 0.8396, 0.013], ["C", 0.4975, 0.3353, 0.015], ["C", 0.6656, 0.6695, 0.0145], ["C", 0.8271, 0.0037, 0.0132], ["C", 0.6652, 0.1716, 0.0151], ["C", 0.8344, 0.5054, 0.0132], ["C", 0.9945, 0.8393, 0.0123], ["C", 0.0021, 0.3384, 0.0149], ["Si", 0.1663, 0.6685, 0.0551], ["Si", 0.3331, 0.9997, 0.054], ["Si", 0.1657, 0.1666, 0.0553], ["Si", 0.3331, 0.5006, 0.056], ["Si", 0.4991, 0.8348, 0.0551], ["Si", 0.4994, 0.3333, 0.0559], ["Si", 0.6671, 0.6673, 0.0556], ["Si", 0.8324, 0.0002, 0.0553], ["Si", 0.6658, 0.1669, 0.056], ["Si", 0.8339, 0.5016, 0.0552], ["Si", 0.999, 0.8344, 0.0545], ["Si", 0.0006, 0.3344, 0.056], ["C", 0.1667, 0.5, 0.0691], ["C", 0.3333, 0.8333, 0.0691], ["C", 0.1667, 1.0, 0.0691], ["C", 0.3333, 0.3333, 0.0691], ["C", 0.5, 0.6667, 0.0691], ["C", 0.5, 0.1667, 0.0691], ["C", 0.6667, 0.5, 0.0691], ["C", 0.8333, 0.8333, 0.0691], ["C", 0.6667, 1.0, 0.0691], ["C", 0.8333, 0.3333, 0.0691], ["C", 0.0, 0.6667, 0.0691], ["C", 0.0, 0.1667, 0.0691], ["Si", 0.1667, 0.5, 0.1108], ["Si", 0.3333, 0.8333, 0.1108], ["Si", 0.1667, 1.0, 0.1108], ["Si", 0.3333, 0.3333, 0.1108], ["Si", 0.5, 0.6667, 0.1108], ["Si", 0.5, 0.1667, 0.1108], ["Si", 0.6667, 0.5, 0.1108], ["Si", 0.8333, 0.8333, 0.1108], ["Si", 0.6667, 1.0, 0.1108], ["Si", 0.8333, 0.3333, 0.1108], ["Si", 0.0, 0.6667, 0.1108], ["Si", 0.0, 0.1667, 0.1108], ["C", 0.1667, 0.6667, 0.1247], ["C", 0.3333, 0.0, 0.1247], ["C", 0.1667, 0.1667, 0.1247], ["C", 0.3333, 0.5, 0.1247], ["C", 0.5, 0.8333, 0.1247], ["C", 0.5, 0.3333, 0.1247], ["C", 0.6667, 0.6667, 0.1247], ["C", 0.8333, 0.0, 0.1247], ["C", 0.6667, 0.1667, 0.1247], ["C", 0.8333, 0.5, 0.1247], ["C", 0.0, 0.8333, 0.1247], ["C", 0.0, 0.3333, 0.1247], ["Si", 0.1667, 0.6667, 0.1662], ["Si", 0.3333, 0.0, 0.1662], ["Si", 0.1667, 0.1667, 0.1662], ["Si", 0.3333, 0.5, 0.1662], ["Si", 0.5, 0.8333, 0.1662], ["Si", 0.5, 0.3333, 0.1662], ["Si", 0.6667, 0.6667, 0.1662], ["Si", 0.8333, 0.0, 0.1662], ["Si", 0.6667, 0.1667, 0.1662], ["Si", 0.8333, 0.5, 0.1662], ["Si", 0.0, 0.8333, 0.1662], ["Si", 0.0, 0.3333, 0.1662], ["C", 1.0, 0.5, 0.1799], ["C", 0.1667, 0.8333, 0.1799], ["C", 0.0, 0.0, 0.1799], ["C", 0.1667, 0.3333, 0.1799], ["C", 0.3333, 0.6667, 0.1799], ["C", 0.3333, 0.1667, 0.1799], ["C", 0.5, 0.5, 0.1799], ["C", 0.6667, 0.8333, 0.1799], ["C", 0.5, 1.0, 0.1799], ["C", 0.6667, 0.3333, 0.1799], ["C", 0.8333, 0.6667, 0.1799], ["C", 0.8333, 0.1667, 0.1799], ["Si", 1.0, 0.5, 0.2216], ["Si", 0.1667, 0.8333, 0.2216], ["Si", 0.0, 0.0, 0.2216], ["Si", 0.1667, 0.3333, 0.2216], ["Si", 0.3333, 0.6667, 0.2216], ["Si", 0.3333, 0.1667, 0.2216], ["Si", 0.5, 0.5, 0.2216], ["Si", 0.6667, 0.8333, 0.2216], ["Si", 0.5, 1.0, 0.2216], ["Si", 0.6667, 0.3333, 0.2216], ["Si", 0.8333, 0.6667, 0.2216], ["Si", 0.8333, 0.1667, 0.2216], ["C", 0.1667, 0.6667, 0.2355], ["C", 0.3333, 0.0, 0.2355], ["C", 0.1667, 0.1667, 0.2355], ["C", 0.3333, 0.5, 0.2355], ["C", 0.5, 0.8333, 0.2355], ["C", 0.5, 0.3333, 0.2355], ["C", 0.6667, 0.6667, 0.2355], ["C", 0.8333, 0.0, 0.2355], ["C", 0.6667, 0.1667, 0.2355], ["C", 0.8333, 0.5, 0.2355], ["C", 0.0, 0.8333, 0.2355], ["C", 0.0, 0.3333, 0.2355], ["H", 0.1667, 0.6667, 0.259], ["H", 0.3333, 0.0, 0.259], ["H", 0.1667, 0.1667, 0.259], ["H", 0.3333, 0.5, 0.259], ["H", 0.5, 0.8333, 0.259], ["H", 0.5, 0.3333, 0.259], ["H", 0.6667, 0.6667, 0.259], ["H", 0.8333, 0.0, 0.259], ["H", 0.6667, 0.1667, 0.259], ["H", 0.8333, 0.5, 0.259], ["H", 0.0, 0.8333, 0.259], ["H", 0.0, 0.3333, 0.259], ["O", 0.3163, 0.6472, 0.9649], ["O", 0.1832, 0.3786, 0.8423], ["Si", 0.895, 0.0294, 0.9318], ["Hf", 0.7642, 0.8118, 0.6682], ["O", 0.1437, 0.9129, 0.831], ["O", 0.5433, 0.6685, 0.7957], ["Si", 0.3798, 0.9221, 0.7646], ["O", 0.0263, 0.441, 0.7401], ["Si", 0.4399, 0.4318, 0.8913], ["Hf", 0.034, 0.4867, 0.6842], ["Hf", 0.0033, 0.7937, 0.9203], ["O", 0.4138, 0.4026, 0.8028], ["Si", 0.8903, 0.6878, 0.7073], ["O", 0.5294, 0.9975, 0.6977], ["O", 0.8728, 0.2255, 0.8449], ["O", 0.6355, 0.8136, 0.9653], ["O", 0.8123, 0.6579, 0.9622], ["O", 0.6885, 0.3732, 0.8658], ["O", 0.9814, 0.0328, 0.9626], ["O", 0.8286, 0.8649, 0.919], ["O", 0.867, 0.8477, 0.8242], ["Si", 0.7, 0.1495, 0.9431], ["O", 0.3775, 0.9204, 0.8554], ["O", 0.0363, 0.066, 0.8568], ["Hf", 0.5877, 0.4138, 0.6694], ["Hf", 0.1127, 0.5915, 0.7733], ["Hf", 0.7226, 0.8645, 0.8006], ["O", 0.2436, 0.6384, 0.867], ["O", 0.3917, 0.1575, 0.8379], ["O", 0.7381, 0.0284, 0.9272], ["O", 0.1605, 0.1635, 0.6877], ["O", 0.3071, 0.1466, 0.6399], ["O", 0.7727, 0.8867, 0.7589], ["Si", 0.8664, 0.3104, 0.7521], ["Si", 0.1232, 0.579, 0.8932], ["Hf", 0.7152, 0.1381, 0.6694], ["O", 0.2871, 0.9708, 0.6917], ["O", 0.8345, 0.2058, 0.9664], ["O", 0.9635, 0.8011, 0.8764], ["Si", 0.4385, 0.0795, 0.7093], ["O", 0.8399, 0.3245, 0.6883], ["Hf", 0.2277, 0.1968, 0.9286], ["O", 0.1204, 0.7096, 0.9083], ["O", 0.5235, 0.4949, 0.6374], ["O", 0.6586, 0.5116, 0.7818], ["O", 0.294, 0.6895, 0.6977], ["O", 0.5169, 0.0047, 0.6402], ["O", 0.4724, 0.8265, 0.9001], ["Si", 0.3179, 0.9865, 0.8304], ["O", 0.5043, 0.5017, 0.9664], ["O", 0.486, 0.4637, 0.8572], ["O", 0.0076, 0.6442, 0.6987], ["Si", 0.7907, 0.2092, 0.814], ["O", 0.7794, 0.0038, 0.6869], ["O", 0.6764, 0.2674, 0.8122], ["O", 0.1479, 0.0036, 0.9159], ["O", 0.1854, 0.3337, 0.6403], ["O", 0.4112, 0.0631, 0.7441], ["O", 0.4681, 0.325, 0.9135], ["O", 0.9503, 0.8515, 0.6937], ["Hf", 0.0397, 0.2412, 0.8677], ["O", 0.662, 0.3346, 0.966], ["O", 0.8552, 0.6694, 0.742], ["O", 0.8201, 0.6892, 0.6396], ["O", 0.0209, 0.5063, 0.6413], ["Si", 0.4029, 0.7934, 0.8673], ["Hf", 0.6058, 0.7884, 0.9232], ["O", 0.7099, 0.0371, 0.8069], ["O", 0.5483, 0.0438, 0.9615], ["O", 0.3419, 0.6899, 0.6388], ["O", 0.5222, 0.2398, 0.6961], ["Si", 0.227, 0.321, 0.6739], ["Si", 0.0013, 0.9026, 0.848], ["O", 0.979, 0.9803, 0.6395], ["O", 0.7652, 0.3862, 0.7499], ["O", 0.2648, 0.3414, 0.8946], ["O", 0.7297, 0.5946, 0.6912], ["Hf", 0.3512, 0.839, 0.6664], ["O", 0.324, 0.1862, 0.9648], ["O", 0.249, 0.5849, 0.7992], ["O", 0.4417, 0.5196, 0.7468], ["O", 0.3998, 0.4178, 0.685], ["O", 0.1216, 0.824, 0.9617], ["O", 0.0155, 0.1696, 0.9145], ["O", 0.0273, 0.5006, 0.9649], ["O", 0.4929, 0.7461, 0.8459], ["Hf", 0.5595, 0.3411, 0.831], ["O", 0.6611, 0.3201, 0.6404], ["O", 0.6573, 0.8344, 0.6364], ["O", 0.9069, 0.2991, 0.7868], ["O", 0.5921, 0.7462, 0.7001], ["O", 0.1774, 0.4162, 0.6937], ["Hf", 0.3969, 0.5807, 0.7088], ["O", 0.504, 0.8828, 0.7557], ["Si", 0.1718, 0.5045, 0.9521], ["Hf", 0.1395, 0.9958, 0.6664], ["Hf", 0.3607, 0.5424, 0.8282], ["O", 0.8099, 0.5364, 0.9122], ["O", 0.1855, 0.8435, 0.6409], ["Hf", 0.6771, 0.9434, 0.7295], ["O", 0.8408, 0.1685, 0.6366], ["O", 0.178, 0.5037, 0.9173], ["O", 0.3747, 0.9643, 0.7986], ["O", 0.1744, 0.3573, 0.9642], ["O", 0.7841, 0.1536, 0.7376], ["O", 0.2234, 0.7837, 0.7567], ["O", 0.964, 0.4417, 0.8838], ["Hf", 0.6392, 0.4731, 0.9407], ["Si", 0.806, 0.5388, 0.7656], ["O", 0.5419, 0.5859, 0.9096], ["Si", 0.7955, 0.4002, 0.8926], ["Si", 0.5112, 0.5225, 0.7782], ["O", 0.9366, 0.5859, 0.7886], ["O", 0.7251, 0.2575, 0.9155]]}, "structure_after_r2scan": {"lattice_angstrom": [[9.228, 5.328, 0.0], [-9.228, 5.328, 0.0], [0.0, 0.0, 45.448]], "sites_fractional": [["Si", 0.0035, 0.4981, 0.6046], ["Si", 0.1699, 0.8308, 0.6032], ["Si", 0.9958, 0.9945, 0.6027], ["Si", 0.1711, 0.3309, 0.6037], ["Si", 0.3358, 0.6668, 0.6027], ["Si", 0.3306, 0.1614, 0.604], ["Si", 0.5066, 0.4987, 0.6026], ["Si", 0.6647, 0.8307, 0.6008], ["Si", 0.5051, 0.9993, 0.6029], ["Si", 0.6671, 0.329, 0.6033], ["Si", 0.8329, 0.6686, 0.6037], ["Si", 0.8374, 0.165, 0.6011], ["C", 0.1672, 0.6643, 0.5895], ["C", 0.3364, 0.9983, 0.5899], ["C", 0.1652, 0.1629, 0.5897], ["C", 0.3368, 0.4989, 0.5903], ["C", 0.4999, 0.8327, 0.5882], ["C", 0.4991, 0.3278, 0.5896], ["C", 0.6678, 0.6657, 0.588], ["C", 0.8335, 0.9971, 0.5881], ["C", 0.6692, 0.1655, 0.5889], ["C", 0.8349, 0.4992, 0.5911], ["C", 0.0032, 0.8316, 0.5895], ["C", 0.0053, 0.3336, 0.5896], ["Si", 0.1663, 0.6662, 0.5479], ["Si", 0.334, 0.9998, 0.548], ["Si", 0.1662, 0.1659, 0.5479], ["Si", 0.3339, 0.4998, 0.5481], ["Si", 0.4997, 0.8333, 0.5472], ["Si", 0.4995, 0.3319, 0.5479], ["Si", 0.6668, 0.6663, 0.5472], ["Si", 0.8336, 0.9994, 0.5471], ["Si", 0.6665, 0.1663, 0.5475], ["Si", 0.8337, 0.5, 0.5485], ["Si", 0.0007, 0.8328, 0.5478], ["Si", 0.0015, 0.3339, 0.5479], ["C", 0.1667, 0.5, 0.5338], ["C", 0.3333, 0.8333, 0.5338], ["C", 0.1667, 1.0, 0.5338], ["C", 0.3333, 0.3333, 0.5338], ["C", 0.5, 0.6667, 0.5338], ["C", 0.5, 0.1667, 0.5338], ["C", 0.6667, 0.5, 0.5338], ["C", 0.8333, 0.8333, 0.5338], ["C", 0.6667, 1.0, 0.5338], ["C", 0.8333, 0.3333, 0.5338], ["C", 0.0, 0.6667, 0.5338], ["C", 0.0, 0.1667, 0.5338], ["Si", 0.1667, 0.5, 0.4922], ["Si", 0.3333, 0.8333, 0.4922], ["Si", 0.1667, 1.0, 0.4922], ["Si", 0.3333, 0.3333, 0.4922], ["Si", 0.5, 0.6667, 0.4922], ["Si", 0.5, 0.1667, 0.4922], ["Si", 0.6667, 0.5, 0.4922], ["Si", 0.8333, 0.8333, 0.4922], ["Si", 0.6667, 1.0, 0.4922], ["Si", 0.8333, 0.3333, 0.4922], ["Si", 0.0, 0.6667, 0.4922], ["Si", 0.0, 0.1667, 0.4922], ["C", 0.1667, 0.6667, 0.4783], ["C", 0.3333, 0.0, 0.4783], ["C", 0.1667, 0.1667, 0.4783], ["C", 0.3333, 0.5, 0.4783], ["C", 0.5, 0.8333, 0.4783], ["C", 0.5, 0.3333, 0.4783], ["C", 0.6667, 0.6667, 0.4783], ["C", 0.8333, 0.0, 0.4783], ["C", 0.6667, 0.1667, 0.4783], ["C", 0.8333, 0.5, 0.4783], ["C", 0.0, 0.8333, 0.4783], ["C", 0.0, 0.3333, 0.4783], ["Si", 0.1667, 0.6667, 0.4368], ["Si", 0.3333, 0.0, 0.4368], ["Si", 0.1667, 0.1667, 0.4368], ["Si", 0.3333, 0.5, 0.4368], ["Si", 0.5, 0.8333, 0.4368], ["Si", 0.5, 0.3333, 0.4368], ["Si", 0.6667, 0.6667, 0.4368], ["Si", 0.8333, 0.0, 0.4368], ["Si", 0.6667, 0.1667, 0.4368], ["Si", 0.8333, 0.5, 0.4368], ["Si", 0.0, 0.8333, 0.4368], ["Si", 0.0, 0.3333, 0.4368], ["C", 1.0, 0.5, 0.423], ["C", 0.1667, 0.8333, 0.423], ["C", 0.0, 0.0, 0.423], ["C", 0.1667, 0.3333, 0.423], ["C", 0.3333, 0.6667, 0.423], ["C", 0.3333, 0.1667, 0.423], ["C", 0.5, 0.5, 0.423], ["C", 0.6667, 0.8333, 0.423], ["C", 0.5, 1.0, 0.423], ["C", 0.6667, 0.3333, 0.423], ["C", 0.8333, 0.6667, 0.423], ["C", 0.8333, 0.1667, 0.423], ["Si", 1.0, 0.5, 0.3814], ["Si", 0.1667, 0.8333, 0.3814], ["Si", 0.0, 0.0, 0.3814], ["Si", 0.1667, 0.3333, 0.3814], ["Si", 0.3333, 0.6667, 0.3814], ["Si", 0.3333, 0.1667, 0.3814], ["Si", 0.5, 0.5, 0.3814], ["Si", 0.6667, 0.8333, 0.3814], ["Si", 0.5, 1.0, 0.3814], ["Si", 0.6667, 0.3333, 0.3814], ["Si", 0.8333, 0.6667, 0.3814], ["Si", 0.8333, 0.1667, 0.3814], ["C", 0.1667, 0.6667, 0.3675], ["C", 0.3333, 0.0, 0.3675], ["C", 0.1667, 0.1667, 0.3675], ["C", 0.3333, 0.5, 0.3675], ["C", 0.5, 0.8333, 0.3675], ["C", 0.5, 0.3333, 0.3675], ["C", 0.6667, 0.6667, 0.3675], ["C", 0.8333, 0.0, 0.3675], ["C", 0.6667, 0.1667, 0.3675], ["C", 0.8333, 0.5, 0.3675], ["C", 0.0, 0.8333, 0.3675], ["C", 0.0, 0.3333, 0.3675], ["H", 0.1667, 0.6667, 0.344], ["H", 0.3333, 0.0, 0.344], ["H", 0.1667, 0.1667, 0.344], ["H", 0.3333, 0.5, 0.344], ["H", 0.5, 0.8333, 0.344], ["H", 0.5, 0.3333, 0.344], ["H", 0.6667, 0.6667, 0.344], ["H", 0.8333, 0.0, 0.344], ["H", 0.6667, 0.1667, 0.344], ["H", 0.8333, 0.5, 0.344], ["H", 0.0, 0.8333, 0.344], ["H", 0.0, 0.3333, 0.344], ["Si", 0.002, 0.5018, 0.0007], ["Si", 0.1573, 0.8324, 0.996], ["Si", 0.9935, 0.004, 0.9992], ["Si", 0.1678, 0.3352, 0.0015], ["Si", 0.331, 0.6679, 0.0009], ["Si", 0.3316, 0.1687, 0.9998], ["Si", 0.499, 0.5006, 0.0014], ["Si", 0.6597, 0.8291, 0.0007], ["Si", 0.5065, 0.0083, 0.9977], ["Si", 0.6645, 0.3341, 0.002], ["Si", 0.8298, 0.6677, 0.9984], ["Si", 0.833, 0.1739, 0.0019], ["C", 0.1653, 0.671, 0.0135], ["C", 0.3325, 0.9994, 0.0106], ["C", 0.1631, 0.1663, 0.0135], ["C", 0.3331, 0.502, 0.0147], ["C", 0.4971, 0.8369, 0.0129], ["C", 0.4975, 0.3332, 0.0149], ["C", 0.6659, 0.6673, 0.0144], ["C", 0.8278, 0.0012, 0.0131], ["C", 0.6657, 0.1691, 0.015], ["C", 0.8346, 0.5028, 0.0131], ["C", 0.9953, 0.8369, 0.0121], ["C", 0.0015, 0.3354, 0.0149], ["Si", 0.1664, 0.6681, 0.055], ["Si", 0.3333, 0.9991, 0.054], ["Si", 0.1658, 0.1663, 0.0553], ["Si", 0.3333, 0.5002, 0.0558], ["Si", 0.499, 0.8342, 0.055], ["Si", 0.4993, 0.333, 0.0558], ["Si", 0.667, 0.6668, 0.0555], ["Si", 0.8323, 0.9997, 0.0552], ["Si", 0.6658, 0.1665, 0.0559], ["Si", 0.834, 0.501, 0.0551], ["Si", 0.999, 0.8339, 0.0544], ["Si", 0.0004, 0.3338, 0.056], ["C", 0.1667, 0.5, 0.0691], ["C", 0.3333, 0.8333, 0.0691], ["C", 0.1667, 1.0, 0.0691], ["C", 0.3333, 0.3333, 0.0691], ["C", 0.5, 0.6667, 0.0691], ["C", 0.5, 0.1667, 0.0691], ["C", 0.6667, 0.5, 0.0691], ["C", 0.8333, 0.8333, 0.0691], ["C", 0.6667, 1.0, 0.0691], ["C", 0.8333, 0.3333, 0.0691], ["C", 0.0, 0.6667, 0.0691], ["C", 0.0, 0.1667, 0.0691], ["Si", 0.1667, 0.5, 0.1108], ["Si", 0.3333, 0.8333, 0.1108], ["Si", 0.1667, 1.0, 0.1108], ["Si", 0.3333, 0.3333, 0.1108], ["Si", 0.5, 0.6667, 0.1108], ["Si", 0.5, 0.1667, 0.1108], ["Si", 0.6667, 0.5, 0.1108], ["Si", 0.8333, 0.8333, 0.1108], ["Si", 0.6667, 1.0, 0.1108], ["Si", 0.8333, 0.3333, 0.1108], ["Si", 0.0, 0.6667, 0.1108], ["Si", 0.0, 0.1667, 0.1108], ["C", 0.1667, 0.6667, 0.1247], ["C", 0.3333, 0.0, 0.1247], ["C", 0.1667, 0.1667, 0.1247], ["C", 0.3333, 0.5, 0.1247], ["C", 0.5, 0.8333, 0.1247], ["C", 0.5, 0.3333, 0.1247], ["C", 0.6667, 0.6667, 0.1247], ["C", 0.8333, 0.0, 0.1247], ["C", 0.6667, 0.1667, 0.1247], ["C", 0.8333, 0.5, 0.1247], ["C", 0.0, 0.8333, 0.1247], ["C", 0.0, 0.3333, 0.1247], ["Si", 0.1667, 0.6667, 0.1662], ["Si", 0.3333, 0.0, 0.1662], ["Si", 0.1667, 0.1667, 0.1662], ["Si", 0.3333, 0.5, 0.1662], ["Si", 0.5, 0.8333, 0.1662], ["Si", 0.5, 0.3333, 0.1662], ["Si", 0.6667, 0.6667, 0.1662], ["Si", 0.8333, 0.0, 0.1662], ["Si", 0.6667, 0.1667, 0.1662], ["Si", 0.8333, 0.5, 0.1662], ["Si", 0.0, 0.8333, 0.1662], ["Si", 0.0, 0.3333, 0.1662], ["C", 1.0, 0.5, 0.1799], ["C", 0.1667, 0.8333, 0.1799], ["C", 0.0, 0.0, 0.1799], ["C", 0.1667, 0.3333, 0.1799], ["C", 0.3333, 0.6667, 0.1799], ["C", 0.3333, 0.1667, 0.1799], ["C", 0.5, 0.5, 0.1799], ["C", 0.6667, 0.8333, 0.1799], ["C", 0.5, 1.0, 0.1799], ["C", 0.6667, 0.3333, 0.1799], ["C", 0.8333, 0.6667, 0.1799], ["C", 0.8333, 0.1667, 0.1799], ["Si", 1.0, 0.5, 0.2216], ["Si", 0.1667, 0.8333, 0.2216], ["Si", 0.0, 0.0, 0.2216], ["Si", 0.1667, 0.3333, 0.2216], ["Si", 0.3333, 0.6667, 0.2216], ["Si", 0.3333, 0.1667, 0.2216], ["Si", 0.5, 0.5, 0.2216], ["Si", 0.6667, 0.8333, 0.2216], ["Si", 0.5, 1.0, 0.2216], ["Si", 0.6667, 0.3333, 0.2216], ["Si", 0.8333, 0.6667, 0.2216], ["Si", 0.8333, 0.1667, 0.2216], ["C", 0.1667, 0.6667, 0.2355], ["C", 0.3333, 0.0, 0.2355], ["C", 0.1667, 0.1667, 0.2355], ["C", 0.3333, 0.5, 0.2355], ["C", 0.5, 0.8333, 0.2355], ["C", 0.5, 0.3333, 0.2355], ["C", 0.6667, 0.6667, 0.2355], ["C", 0.8333, 0.0, 0.2355], ["C", 0.6667, 0.1667, 0.2355], ["C", 0.8333, 0.5, 0.2355], ["C", 0.0, 0.8333, 0.2355], ["C", 0.0, 0.3333, 0.2355], ["H", 0.1667, 0.6667, 0.259], ["H", 0.3333, 0.0, 0.259], ["H", 0.1667, 0.1667, 0.259], ["H", 0.3333, 0.5, 0.259], ["H", 0.5, 0.8333, 0.259], ["H", 0.5, 0.3333, 0.259], ["H", 0.6667, 0.6667, 0.259], ["H", 0.8333, 0.0, 0.259], ["H", 0.6667, 0.1667, 0.259], ["H", 0.8333, 0.5, 0.259], ["H", 0.0, 0.8333, 0.259], ["H", 0.0, 0.3333, 0.259], ["O", 0.3157, 0.643, 0.9646], ["O", 0.1894, 0.3539, 0.8398], ["Si", 0.8988, 0.0215, 0.9315], ["Hf", 0.7658, 0.8016, 0.6673], ["O", 0.1421, 0.899, 0.8306], ["O", 0.5422, 0.6495, 0.7952], ["Si", 0.3807, 0.9053, 0.7645], ["O", 0.0272, 0.4257, 0.7389], ["Si", 0.444, 0.4227, 0.8911], ["Hf", 0.0306, 0.4713, 0.6829], ["Hf", 0.0088, 0.785, 0.9201], ["O", 0.4223, 0.3853, 0.8021], ["Si", 0.8969, 0.6763, 0.7056], ["O", 0.5287, 0.9846, 0.6979], ["O", 0.8813, 0.2185, 0.844], ["O", 0.6377, 0.8097, 0.9653], ["O", 0.8124, 0.6526, 0.9621], ["O", 0.6907, 0.3597, 0.866], ["O", 0.9835, 0.0272, 0.9624], ["O", 0.833, 0.8566, 0.9188], ["O", 0.8637, 0.8304, 0.824], ["Si", 0.7013, 0.1387, 0.9428], ["O", 0.3718, 0.8984, 0.855], ["O", 0.0339, 0.0499, 0.8562], ["Hf", 0.5853, 0.4005, 0.6691], ["Hf", 0.1148, 0.5717, 0.7727], ["Hf", 0.7171, 0.8478, 0.8014], ["O", 0.2494, 0.6182, 0.8668], ["O", 0.3948, 0.14, 0.8378], ["O", 0.7414, 0.0197, 0.9266], ["O", 0.156, 0.155, 0.6873], ["O", 0.3101, 0.1462, 0.6401], ["O", 0.7713, 0.871, 0.7599], ["Si", 0.8677, 0.2959, 0.7512], ["Si", 0.1264, 0.5686, 0.8927], ["Hf", 0.7136, 0.1231, 0.6694], ["O", 0.287, 0.963, 0.6916], ["O", 0.835, 0.1983, 0.9661], ["O", 0.9618, 0.787, 0.8762], ["Si", 0.4386, 0.0669, 0.7095], ["O", 0.8371, 0.3121, 0.6877], ["Hf", 0.2313, 0.1887, 0.9282], ["O", 0.1274, 0.7046, 0.9062], ["O", 0.5304, 0.4952, 0.6378], ["O", 0.6668, 0.5057, 0.7795], ["O", 0.3062, 0.6856, 0.6978], ["O", 0.5153, 0.9977, 0.6402], ["O", 0.4797, 0.8131, 0.8987], ["Si", 0.3158, 0.9686, 0.8302], ["O", 0.5063, 0.4984, 0.9658], ["O", 0.49, 0.4507, 0.857], ["O", 0.0172, 0.6369, 0.6966], ["Si", 0.7956, 0.198, 0.8134], ["O", 0.7807, 0.9923, 0.6869], ["O", 0.6815, 0.2571, 0.8119], ["O", 0.1512, 0.9957, 0.9153], ["O", 0.184, 0.3284, 0.6401], ["O", 0.4109, 0.0466, 0.7443], ["O", 0.4703, 0.3156, 0.9133], ["O", 0.9525, 0.8399, 0.6927], ["Hf", 0.0463, 0.229, 0.8666], ["O", 0.6604, 0.3303, 0.966], ["O", 0.8678, 0.658, 0.7405], ["O", 0.8246, 0.6875, 0.6389], ["O", 0.0183, 0.4981, 0.6405], ["Si", 0.4066, 0.7771, 0.8664], ["Hf", 0.611, 0.7792, 0.9235], ["O", 0.7128, 0.0255, 0.807], ["O", 0.5497, 0.0374, 0.9612], ["O", 0.3398, 0.6839, 0.6384], ["O", 0.5223, 0.2277, 0.6964], ["Si", 0.2262, 0.3125, 0.6734], ["Si", 0.999, 0.8866, 0.8475], ["O", 0.9823, 0.9773, 0.6391], ["O", 0.7675, 0.3725, 0.7491], ["O", 0.2683, 0.3357, 0.8939], ["O", 0.7361, 0.5779, 0.6902], ["Hf", 0.3498, 0.8304, 0.6661], ["O", 0.3231, 0.1792, 0.9646], ["O", 0.2499, 0.5637, 0.7988], ["O", 0.4413, 0.5031, 0.7463], ["O", 0.3987, 0.4059, 0.6843], ["O", 0.1218, 0.816, 0.9614], ["O", 0.0187, 0.1598, 0.9136], ["O", 0.0277, 0.4965, 0.9647], ["O", 0.4974, 0.7351, 0.844], ["Hf", 0.5612, 0.3246, 0.8312], ["O", 0.6602, 0.3145, 0.6398], ["O", 0.6586, 0.8312, 0.6365], ["O", 0.9095, 0.2854, 0.7858], ["O", 0.5979, 0.7307, 0.7004], ["O", 0.1797, 0.4104, 0.6931], ["Hf", 0.3995, 0.5697, 0.7087], ["O", 0.5079, 0.8697, 0.7559], ["Si", 0.1718, 0.4989, 0.9523], ["Hf", 0.1411, 0.9896, 0.666], ["Hf", 0.365, 0.525, 0.8274], ["O", 0.814, 0.5269, 0.9122], ["O", 0.1849, 0.8397, 0.6404], ["Hf", 0.6801, 0.9278, 0.7296], ["O", 0.8396, 0.1628, 0.6365], ["O", 0.1778, 0.4947, 0.9176], ["O", 0.3724, 0.9455, 0.7984], ["O", 0.1739, 0.3521, 0.9643], ["O", 0.7856, 0.139, 0.7369], ["O", 0.2268, 0.7639, 0.7563], ["O", 0.9666, 0.4328, 0.8834], ["Hf", 0.6434, 0.4695, 0.9409], ["Si", 0.8131, 0.5276, 0.7643], ["O", 0.5481, 0.578, 0.9088], ["Si", 0.7983, 0.39, 0.8929], ["Si", 0.5152, 0.5062, 0.7773], ["O", 0.9411, 0.5711, 0.7878], ["O", 0.727, 0.2472, 0.9155]]}, "definitions": "The barrier for holes is the channel's valence edge less the insulator's, and that for electrons is the insulator's conduction edge less the channel's. By our own rule, the glass's valence edge passes over one filled level for every 20 anions, which in oxides usually puts it 0.2 to 0.7 eV under the highest, and with nitrogen can put it further. Its conduction edge passes over up to as many empty levels that are spread over fewer than ten atoms.", "run_times": ["r²SCAN and HSE06 on the channel's crystal (8 atoms): 8 s on 16 vCPUs (Intel Xeon).", "melt, quench and vibrations of the glass with PET-MAD, 6 runs (108 atoms): 848 to 2,033 s each on 4 vCPUs (AMD EPYC, Intel Xeon).", "r²SCAN relaxation of the glass in the DFT code, 6 runs (108 atoms): 125 to 521 s each on 16 vCPUs (AMD EPYC, Intel Xeon).", "levels of the glass in the DFT code, once with HSE06 and twice with dielectric-dependent PBE0, 6 runs (108 atoms): 339 to 556 s each on 16 vCPUs (AMD EPYC).", "melt and quench of the insulator on the channel with PET-MAD, 10 runs (282 atoms): 661 to 1,639 s each on 16 vCPUs (AMD EPYC, Intel Xeon).", "r²SCAN relaxation of the stack in the DFT code, 10 runs (378 atoms): 172 to 456 s each on 16 vCPUs (AMD EPYC, Intel Xeon)."]}